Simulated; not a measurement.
{"series": "AlH(CH3)2* + NiCl2* → AlH(CH3)2Cl* + NiCl*, on the clean faces of conductors", "what_changes": "the face", "about": "These values are gathered from the members' own records, and the series may have further members that aren't given here. A pair of members is compared in the methods that have both. The methods disagree on it if two put it in opposite orders, each by more than any stated margin, and it's otherwise too close to tell if one is within that margin. Signs are counted likewise. A percentage is null where the mean size is within the margin. Agreement between methods doesn't show that they're right.", "quantities": [{"quantity": "the reaction's energy, in eV", "methods_and_checks": ["Plane-wave PAW DFT. rev-vdW-DF2 made the structures and vibrations, from starts that learned potentials proposed, and r²SCAN+rVV10, optB88-vdW and RPBE are single points on those structures. optB88-vdW is close kin to rev-vdW-DF2, so their agreement shows little, and RPBE has no dispersion, so it binds large fragments too weakly. A star marks what is adsorbed. Each fragment is alone in its cell on a clean face, where a film that grows is crowded and rough. Energies are electronic, with no zero-point energy unless they say so. Against 9 binding energies of H, O and small molecules on Ru, Rh and Ir, derived from measurements, the mean absolute error was 0.33 eV (29% of the mean size) in rev-vdW-DF2, 0.49 (43%) in r²SCAN+rVV10, 0.33 (29%) in optB88-vdW and 0.29 (25%) in RPBE. In rev-vdW-DF2, all of them were too strong. RPBE's error is mostly that of NH₃ and two alkanes, which it binds too weakly or not at all. In rev-vdW-DF2, 7 differences between them of over 0.2 eV (0.61 on average) were 25% off, and 100% had the right sign. So rev-vdW-DF2 missed our pass mark (0.2 eV and 25%, with differences under 50% off and 85% right in sign). Trends between faces are barely tested. No measured case had a halogen, a precursor or a large ligand, or was on Mo or a compound. In all 26 whole reactions that were checked against tabulated enthalpies (of metal halides, carbonyls and RuO₄), all four methods put the way from the gaseous precursor to the film too far uphill, by a mean 1.6 to 1.9 eV a molecule (47% to 57% of the mean size). Their spread doesn't show this error, and how it's shared among the steps is unknown."], "members": [{"member": "NiAl(100)", "rev-vdW-DF2": 0.01, "r²SCAN+rVV10": 0.18, "optB88-vdW": -0.05, "RPBE": 0.04}, {"member": "NiAl(110)", "rev-vdW-DF2": 0.56, "r²SCAN+rVV10": 0.81, "optB88-vdW": 0.36, "RPBE": 0.38}, {"member": "Ni₂Al₃(10-11)", "rev-vdW-DF2": -0.09, "r²SCAN+rVV10": -0.06, "optB88-vdW": -0.11, "RPBE": -0.05}]}, {"quantity": "the barrier, as the rise from the reactants to the highest of them, the top and the products, in eV"}]}